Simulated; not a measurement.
{"formula": "Rh2O3", "space_group": "R-3c", "property": "relaxed structure and ground state", "method": {"name": "revPBE+D3", "program": "dft", "in_general": "The crystal is relaxed with density functional theory in a plane-wave PAW code, using revPBE+D3, with spin. That is revPBE, a GGA functional, with the D3(BJ) correction for dispersion forces. DFT starts from a learned potential's guess (PET-MAD or PET-OMat) where that lies near the starting structure, and from the starting structure too where the guess goes far. A few collinear magnetic orders are tried wherever a moment survives, and the relaxation keeps the starting symmetry unless such an order lowers it. All this is at 0 K, for perfectly ordered crystals, without zero-point energy, spin–orbit coupling or a Hubbard U."}, "structure": {"cell": {"a": 5.153, "c": 13.892}, "sites": [["Rh", "12c", 0, 0, 0.1505], ["O", "18e", 0.3007, 0, 0.25]], "relaxed_in": "revPBE+D3", "starting_structure": "a calculated one from the Materials Project", "before_relaxation": {"space_group": "R-3c", "cell": {"a": 5.143, "c": 13.887}, "sites": [["Rh", "12c", 0, 0, 0.1508], ["O", "18e", 0.2999, 0, 0.25]]}}, "values": {"volume_Å3_per_atom": 10.65, "density_g_per_cm3": 7.91, "formation_energy_eV_per_atom": -0.535, "band_gap_eV": 0.59, "least_direct_gap_eV": 0.85, "magnetic_order": "none"}, "notes_on_the_results": {"notes": ["Relaxed Rh₂O₃: space group R-3c, 10 atoms in the primitive cell, 10.65 Å³ per atom, 7.91 g/cm³", "Neighbours: Rh has 6 O (3 at 2.03 and 3 at 2.08 Å) [RhO₆ octahedron, angles 81 to 101°]. O has 4 Rh (2 at 2.03 and 2 at 2.08 Å). The shortest Rh–Rh distance is 2.77 Å.", "Formation energy: −0.535 eV per atom, from fcc Rh (space group Fm-3m) and O₂ molecules.", "Magnetism: no moments survive from a start with parallel spins.", "Band gap (revPBE+D3): 0.59 eV, indirect, from Γ to the zone-boundary point k = (0, 0.5, 1). The least direct gap is 0.85 eV, at a point near k = (0, 0.15, 0.16). Here k is in the reciprocal axes of the conventional cell."]}, "run_times": {"this_calculation": ["revPBE+D3 single point, 3 runs (10 atoms): from 4 s (108 k-points, spin-polarised) to 5 s (7×7×7 k-mesh) on 4 vCPUs, summing to 14 s.", "revPBE+D3 relaxation (10 atoms, 6×6×6 k-mesh, 6 steps): 16 s on 4 vCPUs (Intel Xeon).", "revPBE+D3 single point with band energies, 2 runs (10 atoms, 6×6×6 k-mesh): 4 s (bands at 27 k-points) and 14 s (bands at 163 k-points) on 4 vCPUs (Intel Xeon).", "s-dftd3, D3 dispersion energies at several volumes (10 atoms): 1 s on 4 vCPUs (Intel Xeon).", "Together these used 3.3 vCPU-minutes."]}}